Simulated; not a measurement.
{"pair": "Rh–Pb", "atomic_numbers": [45, 82], "series": ["Short-range repulsion between Rh and another atom", "Short-range repulsion between Pb and another atom"], "about": "The energy of two neutral atoms as they're pushed together, over that of the separate atoms in the same method. It sets how an ion scatters and slows in plasma etching, sputtering and implantation. Each value is that of the lowest electronic state found with the nuclei at rest. A real collision can be too fast to stay in that state, and can eject electrons, and in a solid the neighbours change the last few eV.", "method": "All-electron calculations in PySCF, spin-unrestricted, with scalar relativity (spin-free X2C), Gaussian nuclei, density fitting and no spin–orbit coupling. The basis is Dyall's uncontracted all-electron triple-zeta one, to which we added even-tempered diffuse functions, and d and f functions in its gaps. It has no counterpoise correction. Of the functionals, r²SCAN is the main one, and only ωB97M-V has a term for dispersion.", "search": "At each distance r²SCAN searched the spins and the numbers of filled σ, π, δ and φ orbitals, in the like double-zeta basis, with real orbitals and the symmetry C2v. It moved one electron at a time, tried the neighbouring distances' configurations and orbitals, and tried opposite spins on the two atoms. The other methods ranked up to twelve of its configurations within 2 eV of its lowest, in that basis. Its own lowest few and each of theirs were then run in the triple-zeta basis, where each method gives its lowest. They all start from r²SCAN's orbitals, so they can miss a state that it puts higher or lacks, as where Hartree–Fock would part the two spins further, or slide into another of the same symmetry. No solution's stability was tested, so one may be a saddle point, and too high. For each free atom, up to eight within 2 eV were run in every method. A d-block atom was also run from every high-spin filling of its s and d orbitals, and of their hybrids. Under about 100 eV, Hartree–Fock then made a like search of its own for the pair, and gives the lower of its two results. MP2 and CCSD(T) weren't run on that search's states.", "correlated_methods": "CCSD(T) is unrestricted MP2 in the triple-zeta basis, plus the difference between CCSD(T) and MP2 in the double-zeta one, without its highest empty orbitals. For the pair it's the lowest over the configurations that are lowest in r²SCAN, ωB97M-V or MP2. A run with an amplitude over 0.6 has broken down, and isn't counted, for the pair or for an atom. CCSD(T) also needs the same Hartree–Fock determinant in both bases. So under 100 eV it isn't given where a jump in the difference between their MP2 correlation energies suggests otherwise, as at about 0.2% of points. MP2 and CCSD(T) correlate the outer 29 of the 127 electrons, and are given only at distances where a gap still lies between those and the rest. In MP2 tests of four heavy pairs that freeze shallow shells, that raised the repulsion by up to 4% at 20 to 110 eV, and by up to 16% at a few eV.", "formulas": "ZBL, Kr–C and Molière aren't calculations of this pair. They're the general screened Coulomb formulas that simulators of sputtering and implantation use, with the last two on Firsov's screening length, as in SDTrimSP's manual (Mutzke et al., report IPP 2019-02).", "numerical_checks": "A sample of 89 pairs was searched again, about twice as widely. Atoms with open d shells are the hardest to search, and there is one such atom in 39 of those pairs, and two in 14. Of the sample's 1845 distances, the second search was over 0.05 eV lower at 5 (at worst by 0.08 eV, for Mg–La at 2.2 Å, or 4% of its energy of 2.11 eV), and the first at 4 (at worst by 0.12 eV, for Br–Zr at 2 Å, or 7.1% of its energy of -1.67 eV). At 24 test geometries of 12 pairs, a much finer grid, exact integrals on the same density, and dropping fewer nearly dependent functions each moved r²SCAN's repulsion by at most 0.004 eV, and at most 0.7%.", "lab_check": "This sort of pair hasn't been checked against measurements, which we have only for pairs of noble gases. Pairs of noble gases missed our check against 26 curves of 14 pairs, which were fitted to the scattering of fast beams between 1954 and 1974, and mostly come from one review (Leonas, Sov. Phys. Usp. 15, 266 (1973)). At the middles of those curves, from 0.4 to 78 eV, r²SCAN's closest approach is off by a mean 5.4% (the mark was 5%, the signed mean is +3.7% and the worst 13%), CCSD(T)'s by 5.4% and the ZBL formula's by 9.7%. In its changes between pairs, of a mean 0.61 Å, r²SCAN is off by 21% (the mark was a third), with the right sign in 219 of the 222 over 0.1 Å.", "doubts": ["All the methods lack spin–orbit coupling, which is strong in Pb. In rough tests of six pairs with W, Pt, Pb or Bi (smeared r²SCAN without spin, in the double-zeta basis), it raised the repulsion by 8 to 48% at 2 to 5 eV, and moved it by up to 5% near 35 eV, and by at most 0.6% over 200 eV. So the last few eV are probably too low, and the free atom's spin needn't be the real one's.", "Some of these results are doubtful; see the notes after them."], "free_atoms_in_r²SCAN": {"Rh": {"spin": 3, "highest_filled_level_eV": -4.94, "spin_in_other_methods": {"LDA": 1}}, "Pb": {"spin": 2, "highest_filled_level_eV": -4.2}}, "energies_eV": [{"distance_Å": 0.4, "r²SCAN": 8235.5, "LDA": 8212.1, "PBE0": 8229.5, "ωB97M-V": 8234.4, "Hartree–Fock": 8248.3, "ZBL": 8929.4, "Kr–C": 7768.4, "Molière": 9407.1}, {"distance_Å": 0.45, "r²SCAN": 5751.8, "LDA": 5732.7, "PBE0": 5747.4, "ωB97M-V": 5751.3, "Hartree–Fock": 5763.0, "ZBL": 6291.9, "Kr–C": 5404.0, "Molière": 6798.9}, {"distance_Å": 0.5, "r²SCAN": 4144.1, "LDA": 4128.5, "PBE0": 4140.9, "ωB97M-V": 4144.1, "Hartree–Fock": 4153.6, "ZBL": 4535.4, "Kr–C": 3844.7, "Molière": 4987.9}, {"distance_Å": 0.6, "r²SCAN": 2307.8, "LDA": 2295.4, "PBE0": 2305.4, "ωB97M-V": 2307.7, "Hartree–Fock": 2317.2, "ZBL": 2484.2, "Kr–C": 2052.4, "Molière": 2771.8}, {"distance_Å": 0.7, "r²SCAN": 1335.9, "LDA": 1325.7, "PBE0": 1333.9, "ωB97M-V": 1335.8, "Hartree–Fock": 1343.7, "ZBL": 1434.6, "Kr–C": 1155.3, "Molière": 1587.2}, {"distance_Å": 0.8, "r²SCAN": 790.1, "LDA": 782.3, "PBE0": 788.7, "ωB97M-V": 790.1, "Hartree–Fock": 796.5, "MP2": 790.0, "CCSD(T)": 791.5, "ZBL": 861.9, "Kr–C": 675.3, "Molière": 928.4}, {"distance_Å": 0.9, "r²SCAN": 485.2, "LDA": 479.1, "PBE0": 484.3, "ωB97M-V": 485.3, "Hartree–Fock": 490.9, "MP2": 484.6, "CCSD(T)": 486.1, "ZBL": 534.4, "Kr–C": 405.4, "Molière": 551.7}, {"distance_Å": 1.0, "r²SCAN": 307.6, "LDA": 303.0, "PBE0": 307.2, "ωB97M-V": 308.2, "Hartree–Fock": 312.8, "MP2": 307.3, "CCSD(T)": 308.8, "ZBL": 340.4, "Kr–C": 248.3, "Molière": 332.0}, {"distance_Å": 1.1, "r²SCAN": 198.9, "LDA": 194.9, "PBE0": 198.7, "ωB97M-V": 199.4, "Hartree–Fock": 204.1, "MP2": 198.3, "CCSD(T)": 200.0, "ZBL": 222.0, "Kr–C": 154.2, "Molière": 201.8}, {"distance_Å": 1.2, "r²SCAN": 129.6, "LDA": 126.2, "PBE0": 129.6, "ωB97M-V": 130.2, "Hartree–Fock": 134.8, "MP2": 129.0, "CCSD(T)": 130.5, "ZBL": 147.8, "Kr–C": 96.91, "Molière": 123.7}, {"distance_Å": 1.3, "r²SCAN": 84.78, "LDA": 81.23, "PBE0": 84.88, "ωB97M-V": 85.28, "Hartree–Fock": 89.69, "MP2": 83.74, "CCSD(T)": 85.35, "ZBL": 100.3, "Kr–C": 61.42, "Molière": 76.32}, {"distance_Å": 1.4, "r²SCAN": 54.63, "LDA": 51.42, "PBE0": 54.78, "ωB97M-V": 55.05, "Hartree–Fock": 59.94, "MP2": 53.38, "CCSD(T)": 55.0, "ZBL": 69.31, "Kr–C": 39.21, "Molière": 47.38}, {"distance_Å": 1.5, "r²SCAN": 34.27, "LDA": 31.32, "PBE0": 34.48, "ωB97M-V": 34.81, "Hartree–Fock": 39.91, "MP2": 32.86, "CCSD(T)": 34.44, "ZBL": 48.63, "Kr–C": 25.17, "Molière": 29.57}, {"distance_Å": 1.6, "r²SCAN": 20.86, "LDA": 18.17, "PBE0": 21.09, "ωB97M-V": 21.31, "Hartree–Fock": 26.26, "MP2": 18.79, "CCSD(T)": 20.75, "ZBL": 34.6, "Kr–C": 16.24, "Molière": 18.53}, {"distance_Å": 1.8, "r²SCAN": 6.315, "LDA": 3.971, "PBE0": 6.573, "ωB97M-V": 6.668, "Hartree–Fock": 11.1, "MP2": 4.323, "CCSD(T)": 6.16, "ZBL": 18.16, "Kr–C": 6.84, "Molière": 7.364}, {"distance_Å": 2.0, "r²SCAN": 0.254, "LDA": -1.883, "PBE0": 0.568, "ωB97M-V": 0.631, "Hartree–Fock": 4.484, "MP2": -1.779, "CCSD(T)": 0.086, "ZBL": 9.901, "Kr–C": 2.919, "Molière": 2.963}, {"distance_Å": 2.2, "r²SCAN": -1.982, "LDA": -3.985, "PBE0": -1.626, "ωB97M-V": -1.539, "Hartree–Fock": 1.643, "MP2": -4.185, "CCSD(T)": -2.19, "ZBL": 5.556, "Kr–C": 1.258, "Molière": 1.204}, {"distance_Å": 2.4, "r²SCAN": -2.565, "LDA": -4.419, "PBE0": -2.238, "ωB97M-V": -2.205, "Hartree–Fock": 0.402, "MP2": -2.813, "CCSD(T)": -2.54, "ZBL": 3.185, "Kr–C": 0.547, "Molière": 0.493}], "closest_approach": {"about": "The turning point of a head-on collision with that energy in the centre-of-mass frame, by interpolating each method's energies.", "values": [{"energy_eV": 1, "distance_Å": {"r²SCAN": 1.961, "LDA": 1.879, "PBE0": 1.976, "ωB97M-V": 1.979, "Hartree–Fock": 2.279, "MP2": 1.887, "CCSD(T)": 1.954, "ZBL": 2.834, "Kr–C": 2.255, "Molière": 2.241}, "formulas'_errors_in_%_of_r²SCAN's_distance": {"ZBL": 44.5, "Kr–C": 15.0, "Molière": 14.3}, "of_the_methods_but_Hartree–Fock": {"spread_in_%_of_r²SCAN's_distance": 5.1, "against_ZBL": "all stop the atoms closer together"}}, {"energy_eV": 3, "distance_Å": {"r²SCAN": 1.886, "LDA": 1.823, "PBE0": 1.895, "ωB97M-V": 1.897, "Hartree–Fock": 2.085, "MP2": 1.831, "CCSD(T)": 1.881, "ZBL": 2.422, "Kr–C": 1.993, "Molière": 1.997}, "formulas'_errors_in_%_of_r²SCAN's_distance": {"ZBL": 28.4, "Kr–C": 5.7, "Molière": 5.9}, "of_the_methods_but_Hartree–Fock": {"spread_in_%_of_r²SCAN's_distance": 3.9, "against_ZBL": "all stop the atoms closer together"}}, {"energy_eV": 10, "distance_Å": {"r²SCAN": 1.73, "LDA": 1.693, "PBE0": 1.734, "ωB97M-V": 1.736, "Hartree–Fock": 1.824, "MP2": 1.699, "CCSD(T)": 1.728, "ZBL": 1.997, "Kr–C": 1.712, "Molière": 1.733}, "formulas'_errors_in_%_of_r²SCAN's_distance": {"ZBL": 15.4, "Kr–C": -1.1, "Molière": 0.2}, "of_the_methods_but_Hartree–Fock": {"spread_in_%_of_r²SCAN's_distance": 2.5, "against_ZBL": "all stop the atoms closer together"}}, {"energy_eV": 30, "distance_Å": {"r²SCAN": 1.528, "LDA": 1.508, "PBE0": 1.529, "ωB97M-V": 1.531, "Hartree–Fock": 1.569, "MP2": 1.517, "CCSD(T)": 1.528, "ZBL": 1.643, "Kr–C": 1.46, "Molière": 1.497}, "formulas'_errors_in_%_of_r²SCAN's_distance": {"ZBL": 7.6, "Kr–C": -4.4, "Molière": -2.0}, "of_the_methods_but_Hartree–Fock": {"spread_in_%_of_r²SCAN's_distance": 1.5, "against_ZBL": "all stop the atoms closer together"}}, {"energy_eV": 100, "distance_Å": {"r²SCAN": 1.261, "LDA": 1.253, "PBE0": 1.261, "ωB97M-V": 1.263, "Hartree–Fock": 1.273, "MP2": 1.259, "CCSD(T)": 1.263, "ZBL": 1.301, "Kr–C": 1.193, "Molière": 1.244}, "formulas'_errors_in_%_of_r²SCAN's_distance": {"ZBL": 3.1, "Kr–C": -5.4, "Molière": -1.4}, "of_the_methods_but_Hartree–Fock": {"spread_in_%_of_r²SCAN's_distance": 0.8, "against_ZBL": "all stop the atoms closer together"}}, {"energy_eV": 300, "distance_Å": {"r²SCAN": 1.006, "LDA": 1.002, "PBE0": 1.005, "ωB97M-V": 1.006, "Hartree–Fock": 1.01, "MP2": 1.005, "CCSD(T)": 1.007, "ZBL": 1.029, "Kr–C": 0.961, "Molière": 1.02}, "formulas'_errors_in_%_of_r²SCAN's_distance": {"ZBL": 2.3, "Kr–C": -4.4, "Molière": 1.5}, "of_the_methods_but_Hartree–Fock": {"spread_in_%_of_r²SCAN's_distance": 0.4, "against_ZBL": "all stop the atoms closer together"}}, {"energy_eV": 1000, "distance_Å": {"r²SCAN": 0.754, "LDA": 0.753, "PBE0": 0.754, "ωB97M-V": 0.754, "Hartree–Fock": 0.756, "ZBL": 0.77, "Kr–C": 0.726, "Molière": 0.786}, "formulas'_errors_in_%_of_r²SCAN's_distance": {"ZBL": 2.1, "Kr–C": -3.7, "Molière": 4.2}, "of_the_methods_but_Hartree–Fock": {"spread_in_%_of_r²SCAN's_distance": 0.2, "against_ZBL": "all stop the atoms closer together"}}, {"energy_eV": 3000, "distance_Å": {"r²SCAN": 0.554, "LDA": 0.553, "PBE0": 0.554, "ωB97M-V": 0.554, "Hartree–Fock": 0.554, "ZBL": 0.568, "Kr–C": 0.538, "Molière": 0.586}, "formulas'_errors_in_%_of_r²SCAN's_distance": {"ZBL": 2.5, "Kr–C": -2.8, "Molière": 5.8}, "of_the_methods_but_Hartree–Fock": {"spread_in_%_of_r²SCAN's_distance": 0.1, "against_ZBL": "all stop the atoms closer together"}}]}, "momentum_transfer_cross_section": {"about": "The classical scattering integral of 1 − cos θ over the impact area, at that energy in the centre-of-mass frame, by our own quadrature. A calculated curve counts only where it's positive, so the pair's attraction is left out. The nuclear stopping is the energy that the moving atom loses to one at rest, integrated over the impact area, and so is that area times half its loss in a head-on collision. It's for the elements' mean masses, and leaves out electronic stopping.", "values": [{"energy_eV": 100, "area_Å²": {"r²SCAN": 5.7, "LDA": 5.62, "PBE0": 5.7, "ωB97M-V": 5.71, "Hartree–Fock": 5.82, "MP2": 5.68, "CCSD(T)": 5.71, "ZBL": 6.1, "Kr–C": 5.04, "Molière": 5.42}, "formulas'_errors_in_%_of_r²SCAN's_area": {"ZBL": 7.0, "Kr–C": -11.5, "Molière": -5.0}, "nuclear_stopping": {"Rh on Pb": {"energy_in_the_laboratory_eV": 150, "eV_Å²": {"r²SCAN": 378.0, "ZBL": 405.0}}, "Pb on Rh": {"energy_in_the_laboratory_eV": 301, "eV_Å²": {"r²SCAN": 761.0, "ZBL": 815.0}}}}, {"energy_eV": 300, "area_Å²": {"r²SCAN": 3.74, "LDA": 3.71, "PBE0": 3.74, "ωB97M-V": 3.74, "Hartree–Fock": 3.76, "MP2": 3.74, "CCSD(T)": 3.75, "ZBL": 3.88, "Kr–C": 3.35, "Molière": 3.73}, "formulas'_errors_in_%_of_r²SCAN's_area": {"ZBL": 3.8, "Kr–C": -10.3, "Molière": -0.3}, "nuclear_stopping": {"Rh on Pb": {"energy_in_the_laboratory_eV": 449, "eV_Å²": {"r²SCAN": 744.0, "ZBL": 772.0}}, "Pb on Rh": {"energy_in_the_laboratory_eV": 904, "eV_Å²": {"r²SCAN": 1500.0, "ZBL": 1560.0}}}}, {"energy_eV": 1000, "area_Å²": {"r²SCAN": 2.15, "LDA": 2.14, "PBE0": 2.15, "ωB97M-V": 2.15, "Hartree–Fock": 2.15, "ZBL": 2.23, "Kr–C": 1.98, "Molière": 2.29}, "formulas'_errors_in_%_of_r²SCAN's_area": {"ZBL": 4.0, "Kr–C": -7.8, "Molière": 6.6}, "nuclear_stopping": {"Rh on Pb": {"energy_in_the_laboratory_eV": 1497, "eV_Å²": {"r²SCAN": 1430.0, "ZBL": 1480.0}}, "Pb on Rh": {"energy_in_the_laboratory_eV": 3013, "eV_Å²": {"r²SCAN": 2870.0, "ZBL": 2990.0}}}}, {"energy_eV": 3000, "area_Å²": {"r²SCAN": 1.21, "LDA": 1.2, "PBE0": 1.21, "ωB97M-V": 1.21, "Hartree–Fock": 1.21, "ZBL": 1.26, "Kr–C": 1.13, "Molière": 1.34}, "formulas'_errors_in_%_of_r²SCAN's_area": {"ZBL": 4.0, "Kr–C": -6.7, "Molière": 10.6}, "nuclear_stopping": {"Rh on Pb": {"energy_in_the_laboratory_eV": 4490, "eV_Å²": {"r²SCAN": 2410.0, "ZBL": 2500.0}}, "Pb on Rh": {"energy_in_the_laboratory_eV": 9040, "eV_Å²": {"r²SCAN": 4840.0, "ZBL": 5040.0}}}}]}, "electronic_states": {"about": "In r²SCAN. The screening is the energy as a share of the bare nuclei's repulsion. The spin is the excess of electrons with one spin over those with the other, or 2S. Where S² is well over S(S + 1), the determinant mixes several spin states, and its spin needn't be the true ground state's. Other methods' spins are given where their lowest configuration's differs. A dipole is positive if the second atom's end is. The next configuration's energy is over the lowest's, and is given only where one that was run lies within 1 eV. It has to differ in its numbers of σ, π, δ or φ electrons, or of doubly filled orbitals.", "values": [{"distance_Å": 0.4, "screening": 0.062, "electrons": "43 σ, 52 π, 24 δ, 8 φ", "spin": 1, "S²": 0.76, "highest_filled_level_eV": -5.16, "dipole_D": -0.47, "next_configuration_eV": 0.95, "starts_tried": 8}, {"distance_Å": 0.45, "screening": 0.0487, "electrons": "43 σ, 52 π, 24 δ, 8 φ", "spin": 1, "S²": 0.75, "highest_filled_level_eV": -4.65, "dipole_D": -3.48, "next_configuration_eV": 0.02, "starts_tried": 19}, {"distance_Å": 0.5, "screening": 0.039, "electrons": "45 σ, 52 π, 24 δ, 6 φ", "spin": 1, "S²": 1.75, "highest_filled_level_eV": -5.15, "dipole_D": -0.71, "spin_in_other_methods": {"PBE0": 3, "ωB97M-V": 3, "Hartree–Fock": 3}, "next_configuration_eV": 0.16, "starts_tried": 21}, {"distance_Å": 0.6, "screening": 0.0261, "electrons": "46 σ, 52 π, 24 δ, 5 φ", "spin": 1, "S²": 0.75, "highest_filled_level_eV": -3.49, "dipole_D": 2.71, "starts_tried": 19}, {"distance_Å": 0.7, "screening": 0.0176, "electrons": "46 σ, 53 π, 24 δ, 4 φ", "spin": 1, "S²": 0.76, "highest_filled_level_eV": -2.4, "dipole_D": 3.0, "starts_tried": 13}, {"distance_Å": 0.8, "screening": 0.0119, "electrons": "46 σ, 53 π, 24 δ, 4 φ", "spin": 1, "S²": 0.76, "highest_filled_level_eV": -3.23, "dipole_D": 2.34, "starts_tried": 12}, {"distance_Å": 0.9, "screening": 0.00822, "electrons": "46 σ, 53 π, 24 δ, 4 φ", "spin": 1, "S²": 0.76, "highest_filled_level_eV": -4.9, "dipole_D": 2.21, "next_configuration_eV": 0.08, "starts_tried": 12}, {"distance_Å": 1.0, "screening": 0.00579, "electrons": "45 σ, 54 π, 24 δ, 4 φ", "spin": 3, "S²": 3.76, "highest_filled_level_eV": -5.94, "dipole_D": -0.16, "starts_tried": 13}, {"distance_Å": 1.1, "screening": 0.00412, "electrons": "45 σ, 54 π, 24 δ, 4 φ", "spin": 3, "S²": 3.76, "highest_filled_level_eV": -5.89, "dipole_D": -0.05, "starts_tried": 13}, {"distance_Å": 1.2, "screening": 0.00293, "electrons": "45 σ, 54 π, 24 δ, 4 φ", "spin": 3, "S²": 3.76, "highest_filled_level_eV": -5.31, "dipole_D": 0.47, "next_configuration_eV": 0.94, "starts_tried": 30}, {"distance_Å": 1.3, "screening": 0.00207, "electrons": "45 σ, 54 π, 24 δ, 4 φ", "spin": 3, "S²": 3.76, "highest_filled_level_eV": -4.69, "dipole_D": 0.38, "spin_in_other_methods": {"LDA": 1, "MP2": 1, "CCSD(T)": 1}, "next_configuration_eV": 0.04, "starts_tried": 30}, {"distance_Å": 1.4, "screening": 0.00144, "electrons": "46 σ, 53 π, 24 δ, 4 φ", "spin": 1, "S²": 0.8, "highest_filled_level_eV": -3.58, "dipole_D": 0.64, "spin_in_other_methods": {"Hartree–Fock": 3}, "next_configuration_eV": 0.1, "starts_tried": 35}, {"distance_Å": 1.5, "screening": 0.000968, "electrons": "47 σ, 52 π, 24 δ, 4 φ", "spin": 1, "S²": 0.76, "highest_filled_level_eV": -3.85, "dipole_D": 1.28, "next_configuration_eV": 0.47, "starts_tried": 29}, {"distance_Å": 1.6, "screening": 0.000628, "electrons": "47 σ, 52 π, 24 δ, 4 φ", "spin": 1, "S²": 0.75, "highest_filled_level_eV": -3.99, "dipole_D": 0.99, "next_configuration_eV": 0.83, "starts_tried": 30}, {"distance_Å": 1.8, "screening": 0.000214, "electrons": "47 σ, 52 π, 24 δ, 4 φ", "spin": 1, "S²": 0.76, "highest_filled_level_eV": -4.2, "dipole_D": 0.34, "starts_tried": 27}, {"distance_Å": 2.0, "screening": 9.57e-06, "electrons": "47 σ, 52 π, 24 δ, 4 φ", "spin": 1, "S²": 0.76, "highest_filled_level_eV": -4.22, "dipole_D": 0.11, "next_configuration_eV": 0.49, "starts_tried": 27}, {"distance_Å": 2.2, "screening": -8.21e-05, "electrons": "47 σ, 52 π, 24 δ, 4 φ", "spin": 1, "S²": 0.78, "highest_filled_level_eV": -3.98, "dipole_D": 0.19, "next_configuration_eV": 0.16, "starts_tried": 36}, {"distance_Å": 2.4, "screening": -0.000116, "electrons": "48 σ, 52 π, 23 δ, 4 φ", "spin": 1, "S²": 0.88, "highest_filled_level_eV": -4.15, "dipole_D": 0.82, "next_configuration_eV": 0.05, "starts_tried": 38}]}, "convergence_with_the_basis": [{"distance_Å": 0.6, "r²SCAN_eV": {"double_zeta": 2334.3, "triple_zeta": 2307.8, "quadruple_zeta": 2298.3}, "triple_over_quadruple_in_%": 0.4}, {"distance_Å": 1.0, "r²SCAN_eV": {"double_zeta": 314.2, "triple_zeta": 307.6, "quadruple_zeta": 305.6}, "triple_over_quadruple_in_%": 0.6}, {"distance_Å": 1.5, "r²SCAN_eV": {"double_zeta": 35.04, "triple_zeta": 34.27, "quadruple_zeta": 34.17}, "triple_over_quadruple_in_%": 0.3}, {"distance_Å": 1.8, "r²SCAN_eV": {"double_zeta": 6.567, "triple_zeta": 6.315, "quadruple_zeta": 6.278}, "triple_over_quadruple_in_%": 0.6}], "against_VASP": {"about": "How close VASP's PAW files can come. These are other runs than those above: r²SCAN without spin and with Fermi smearing of 0.3 eV, for the pair and its atoms, so that both codes treat spin and occupations alike. The values are free energies. VASP had its PBE-made files, a cubic box of 11 Å and the stated cutoff. Its error is against PySCF with all electrons, and includes those of its frozen cores, its overlapping spheres, its cutoff and its box, and that of PySCF's basis. The box's reached 3.5% in tests with Cs, at 3 eV. VASP's error is given as a percentage only where the all-electron repulsion is over 3 eV. A null is a run that didn't converge or finish, as VASP's may not where its spheres overlap far.", "values": [{"distance_Å": 1.1, "all_electrons_eV": 199.2, "VASP_eV": {"Rh and Pb at 400 eV": 29.43, "Rh_pv and Pb_d at 400 eV": 111.8, "Rh_sv_GW and Pb_sv_GW at 900 eV": 220.7}, "error_in_%": {"Rh and Pb at 400 eV": -85.2, "Rh_pv and Pb_d at 400 eV": -43.9, "Rh_sv_GW and Pb_sv_GW at 900 eV": 10.8}}, {"distance_Å": 1.2, "all_electrons_eV": 129.7, "VASP_eV": {"Rh and Pb at 400 eV": 20.0, "Rh_pv and Pb_d at 400 eV": 72.84, "Rh_sv_GW and Pb_sv_GW at 900 eV": 138.4}, "error_in_%": {"Rh and Pb at 400 eV": -84.6, "Rh_pv and Pb_d at 400 eV": -43.9, "Rh_sv_GW and Pb_sv_GW at 900 eV": 6.6}}, {"distance_Å": 1.3, "all_electrons_eV": 84.23, "VASP_eV": {"Rh and Pb at 400 eV": 13.97, "Rh_pv and Pb_d at 400 eV": 49.13, "Rh_sv_GW and Pb_sv_GW at 900 eV": 87.63}, "error_in_%": {"Rh and Pb at 400 eV": -83.4, "Rh_pv and Pb_d at 400 eV": -41.7, "Rh_sv_GW and Pb_sv_GW at 900 eV": 4.0}}, {"distance_Å": 1.4, "all_electrons_eV": 54.0, "VASP_eV": {"Rh and Pb at 400 eV": 10.0, "Rh_pv and Pb_d at 400 eV": 33.95, "Rh_sv_GW and Pb_sv_GW at 900 eV": 55.43}, "error_in_%": {"Rh and Pb at 400 eV": -81.5, "Rh_pv and Pb_d at 400 eV": -37.1, "Rh_sv_GW and Pb_sv_GW at 900 eV": 2.7}}, {"distance_Å": 1.5, "all_electrons_eV": 33.86, "VASP_eV": {"Rh and Pb at 400 eV": 7.177, "Rh_pv and Pb_d at 400 eV": 23.51, "Rh_sv_GW and Pb_sv_GW at 900 eV": 34.48}, "error_in_%": {"Rh and Pb at 400 eV": -78.8, "Rh_pv and Pb_d at 400 eV": -30.6, "Rh_sv_GW and Pb_sv_GW at 900 eV": 1.8}}, {"distance_Å": 1.6, "all_electrons_eV": 20.5, "VASP_eV": {"Rh and Pb at 400 eV": 4.901, "Rh_pv and Pb_d at 400 eV": 15.78, "Rh_sv_GW and Pb_sv_GW at 900 eV": 20.75}, "error_in_%": {"Rh and Pb at 400 eV": -76.1, "Rh_pv and Pb_d at 400 eV": -23.0, "Rh_sv_GW and Pb_sv_GW at 900 eV": 1.2}}, {"distance_Å": 1.8, "all_electrons_eV": 5.907, "VASP_eV": {"Rh and Pb at 400 eV": 1.08, "Rh_pv and Pb_d at 400 eV": 5.386, "Rh_sv_GW and Pb_sv_GW at 900 eV": 5.968}, "error_in_%": {"Rh and Pb at 400 eV": -81.7, "Rh_pv and Pb_d at 400 eV": -8.8, "Rh_sv_GW and Pb_sv_GW at 900 eV": 1.0}}, {"distance_Å": 2.0, "all_electrons_eV": -0.228, "VASP_eV": {"Rh and Pb at 400 eV": -1.566, "Rh_pv and Pb_d at 400 eV": -0.171, "Rh_sv_GW and Pb_sv_GW at 900 eV": -0.208}}, {"distance_Å": 2.2, "all_electrons_eV": -2.533, "VASP_eV": {"Rh and Pb at 400 eV": -2.89, "Rh_pv and Pb_d at 400 eV": -2.497, "Rh_sv_GW and Pb_sv_GW at 900 eV": -2.525}}, {"distance_Å": 2.4, "all_electrons_eV": -3.128, "VASP_eV": {"Rh and Pb at 400 eV": -3.243, "Rh_pv and Pb_d at 400 eV": -3.116, "Rh_sv_GW and Pb_sv_GW at 900 eV": -3.122}}]}, "notes_on_the_results": {"doubts": ["At 2.4 Å a coupled-cluster amplitude is over 0.25, so one determinant describes the pair poorly, and MP2 and CCSD(T) are less sure there.", "At 1.8, 2, 2.2 Å MP2 is over 1.5 eV and over 10% from CCSD(T), so its second order isn't enough there."]}, "run_times": ["a free atom's levels in PySCF, in r²SCAN and then Hartree–Fock, to choose its frozen core, 2 runs (1 atoms): 9 to 23 s each on 16 vCPUs (AMD EPYC).", "all-electron runs of a free atom in PySCF: a search of its configurations in r²SCAN, and then LDA, PBE0, ωB97M-V, Hartree–Fock, MP2 and CCSD(T), 2 runs (1 atoms): 84 to 264 s each on 16 vCPUs (AMD EPYC).", "all-electron runs of the pair at each distance in PySCF: a search of its configurations in r²SCAN, and then LDA, PBE0, ωB97M-V, Hartree–Fock, MP2 and CCSD(T) (2 atoms): 11,598 s on 32 vCPUs (AMD EPYC).", "a search of the pair's configurations, in all-electron Hartree–Fock in PySCF (2 atoms): 8,872 s on 32 vCPUs (AMD EPYC).", "all-electron runs of a free atom in PySCF, from each high-spin filling of its s and d orbitals: r²SCAN, LDA, PBE0, ωB97M-V, Hartree–Fock, MP2 and CCSD(T) (1 atoms): 146 s on 16 vCPUs (AMD EPYC).", "all-electron r²SCAN single points without spin in PySCF, of the pair and its atoms (2 atoms): 527 s on 16 vCPUs (AMD EPYC)."]}